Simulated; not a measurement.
{"material": "Mo(110) on Si₃N₄(0001) (α-silicon nitride structure)", "family": "metal films on covalent crystals", "design": {"metal": "Mo(110)", "substrate": "alpha-Si3N4(0001)"}, "interface": "Mo(110) on Si₃N₄(0001) (α-silicon nitride structure)", "metal_structure": "bcc", "model": "A clean film on a clean face, at 0 K. It is strained to a common cell with at least six of its atoms to a layer, and never to a smaller one or a multiple of that, even where the two lattices match, so it usually meets the face at many different sites. The work of adhesion is the work to part them, or twice the metal's surface energy if that is less. The contact angle follows from it by the Young–Dupré equation.", "method": "r²SCAN+rVV10 with PAW at 450 eV, in the DFT code. The learned potential PET-MAD searched for the face's reconstruction and the film's placing, and DFT relaxed the lowest that it found, with the ceramic's lower half held and the film's outer layers rigid. There is no dipole correction. Each material's crystal and surface energy, and an insulator's band edges, were calculated once beforehand, and aren't among this design's timed runs.", "check_against_measurements": {"summary": "This method failed its check. The work of adhesion was compared with published wetting, mostly read at second hand. Nearly all is of liquid drops, whose works were divided by 0.78, the median ratio of the liquids' measured tensions to the calculated surface energies. On 27 pairs, changes were 0.65 J/m² off, where 0.45 was allowed and predicting none gives 0.61, and the values were 0.7 J/m² too high on average, perhaps because the measured faces were oxidised. Changes of metal on one crystal were 0.44 off, against 0.70, and changes of crystal 0.92, against 0.36. The angle was not scored, and the height and the barrier are unchecked. Only six of the listed crystals were compared, and no film of Sb, Bi or a compound.", "properties": {}}, "work_of_adhesion_J_per_m2": 2.78, "work_to_part_J_per_m2": 2.78, "work_to_part_before_sides_relax_J_per_m2": 5.26, "work_to_part_by_PET_MAD_J_per_m2": 2.16, "given_back_as_sides_relax_J_per_m2": {"film": 0.22, "ceramic": 2.26}, "contact_angle_degrees": 100, "metal_surface_energy_J_per_m2": 3.37, "ceramic_surface_energy_mean_of_both_faces_J_per_m2": 2.71, "first_layer_above_highest_ceramic_atom_angstrom": 1.5, "first_layer_to_nearest_ceramic_atom": {"Mo–N": {"least_angstrom": 2.05, "mean_angstrom": 2.46, "film_atoms": 15, "film_atoms_near_the_least": 10, "near_means_within_angstrom": 0.35}, "Mo–Si": {"least_angstrom": 2.47, "mean_angstrom": 2.84, "film_atoms": 15, "film_atoms_near_the_least": 8, "near_means_within_angstrom": 0.35}}, "in_the_top_angstrom_of_a_cell_of_the_bare_face": "4 N and 3 Si", "area_angstrom2": 103.8, "film_principal_strains": [0.0055, -0.0148], "angle_as_laid_between_film_shortest_in_plane_bond_and_face_shortest_repeat_degrees": 19.1, "k_mesh": [3, 2, 1], "electron_barrier_with_HSE06_edges_eV": 3.67, "ceramic_HSE06_gap_on_its_mesh_eV": 6.14, "barrier_range_over_the_middle_atoms_eV": 0.51, "barrier_definition": "The bulk's HSE06 conduction edge, lined up on the electrostatic potential at the slab's middle atoms, less the slab's r²SCAN+rVV10 Fermi level. The range is the span of those atoms' line-ups. That span is between single sites of a thin, relaxed slab, and isn't the mean's error. In 173 test designs the innermost atoms alone moved the mean by at most about 0.25 eV.", "bulk_HSE06_and_r2SCAN_edges_seconds_on_16_CPUs": 224, "crystals": ["Si₃N₄ is indexed in P31c, with a = 7.742 Å, c = 5.614 Å, as DFT relaxed it. It started from the Materials Project's entry mp-2245, which PET-MAD relaxed first."], "structure_relaxed_by_PET_MAD": {"cell_angstrom": [[-3.871, 6.705, 0.0], [-11.613, -6.705, 0.0], [0.0, 0.0, 29.859]], "elements": ["N", "N", "N", "N", "N", "N", "Si", "Si", "Si", "Si", "Si", "Si", "N", "N", "N", "N", "Si", "Si", "Si", "Si", "Si", "Si", "N", "N", "N", "N", "N", "N", "N", "N", "N", "N", "N", "N", "Si", "Si", "Si", "Si", "Si", "Si", "N", "N", "N", "N", "Si", "Si", "Si", "Si", "Si", "Si", "N", "N", "N", "N", "N", "N", "N", "N", "N", "N", "N", "N", "Si", "Si", "Si", "Si", "Si", "Si", "N", "N", "N", "N", "Si", "Si", "Si", "Si", "Si", "Si", "N", "N", "N", "N", "N", "N", "N", "N", "N", "N", "N", "N", "Si", "Si", "Si", "Si", "Si", "Si", "N", "N", "N", "N", "Si", "Si", "Si", "Si", "Si", "Si", "N", "N", "N", "N", "N", "N", "Mo", "Mo", "Mo", "Mo", "Mo", "Mo", "Mo", "Mo", "Mo", "Mo", "Mo", "Mo", "Mo", "Mo", "Mo", "Mo", "Mo", "Mo", "Mo", "Mo", "Mo", "Mo", "Mo", "Mo", "Mo", "Mo", "Mo", "Mo", "Mo", "Mo", "Mo", "Mo", "Mo", "Mo", "Mo", "Mo", "Mo", "Mo", "Mo", "Mo", "Mo", "Mo", "Mo", "Mo", "Mo", "Mo", "Mo", "Mo", "Mo", "Mo", "Mo", "Mo", "Mo", "Mo", "Mo", "Mo", "Mo", "Mo", "Mo", "Mo"], "positions_angstrom": [[-5.569, 2.568, 6.002], [-9.44, -4.137, 6.002], [-2.764, 0.285, 5.84], [-10.506, 0.285, 5.84], [-2.72, 3.748, 5.825], [-6.591, -2.956, 5.825], [-1.308, 0.948, 6.092], [-9.05, 0.948, 6.092], [-4.232, 3.606, 6.315], [-8.103, -3.099, 6.315], [-6.131, 0.968, 6.135], [-10.002, -5.737, 6.135], [-11.434, -6.125, 5.5], [-7.563, 0.58, 5.5], [-3.931, -2.194, 6.773], [-11.673, -2.194, 6.773], [-5.474, -2.934, 7.065], [-13.216, -2.934, 7.065], [-3.62, -0.48, 7.026], [-11.362, -0.48, 7.026], [-6.5, 3.534, 7.199], [-10.371, -3.171, 7.199], [-5.12, 4.563, 7.389], [-8.992, -2.142, 7.389], [-8.894, 2.123, 7.353], [-12.765, -4.582, 7.353], [-5.298, 0.027, 7.271], [-13.04, 0.027, 7.271], [-6.613, 2.628, 8.675], [-10.484, -4.077, 8.675], [-6.037, -2.318, 8.635], [-13.779, -2.318, 8.635], [-2.866, -0.332, 8.647], [-10.608, -0.332, 8.647], [-8.056, 1.694, 8.775], [-11.927, -5.011, 8.775], [-6.098, -0.595, 8.722], [-13.84, -0.595, 8.722], [-5.188, 5.599, 8.76], [-9.059, -1.106, 8.76], [-15.472, -0.001, 8.706], [-7.729, -0.001, 8.706], [-3.873, 2.236, 9.574], [-7.744, -4.469, 9.574], [-3.649, 0.549, 9.915], [-11.391, 0.549, 9.915], [-2.522, 3.27, 9.915], [-6.393, -3.435, 9.915], [-5.442, 2.886, 9.915], [-9.313, -3.819, 9.915], [-1.242, 2.114, 10.137], [-8.985, 2.114, 10.137], [-5.29, 0.019, 10.137], [-13.032, 0.019, 10.137], [-5.081, 4.572, 10.137], [-8.952, -2.133, 10.137], [-6.043, 2.31, 11.455], [-9.939, -4.396, 11.436], [-2.842, 0.286, 11.444], [-10.604, 0.342, 11.463], [-2.712, 4.092, 11.443], [-6.57, -2.608, 11.446], [-1.321, 1.104, 11.536], [-9.065, 1.138, 11.569], [-4.191, 4.982, 11.59], [-8.038, -1.69, 11.529], [-6.1, 0.581, 11.561], [-13.854, 0.575, 11.588], [-0.001, -0.016, 11.59], [-7.741, 0.014, 11.557], [-7.725, 4.445, 12.49], [-11.622, -2.168, 12.394], [-5.455, -2.872, 12.758], [-13.174, -2.856, 12.708], [-3.61, -0.565, 12.752], [-11.404, -0.485, 12.767], [-6.371, 3.392, 12.777], [-10.3, -3.238, 12.667], [-5.051, 4.496, 13.015], [-8.993, -2.119, 12.877], [-9.022, 2.14, 12.968], [-12.822, -4.555, 12.87], [-5.25, -0.008, 12.942], [-13.027, 0.074, 13.041], [-6.634, 2.509, 14.264], [-10.567, -4.082, 14.189], [-6.127, -2.236, 14.256], [-13.733, -2.224, 14.246], [-2.714, -0.386, 14.245], [-10.502, -0.268, 14.26], [-8.145, 1.698, 14.397], [-11.976, -5.061, 14.283], [-6.081, -0.504, 14.376], [-13.829, -0.512, 14.502], [-5.114, 5.427, 14.491], [-8.997, -1.108, 14.265], [-3.877, 6.665, 14.449], [-7.732, 0.022, 14.35], [-3.837, 2.219, 14.742], [-11.768, 2.164, 15.166], [-2.928, 0.86, 15.399], [-10.656, 0.884, 15.56], [-2.66, 3.341, 15.417], [-7.072, -2.98, 15.499], [-5.407, 2.033, 15.413], [-9.502, -3.818, 15.487], [-1.485, 1.981, 15.513], [-9.176, 1.85, 15.797], [-5.394, 0.266, 15.768], [-13.416, -0.063, 16.166], [-5.055, 4.578, 16.061], [-8.736, -2.225, 15.52], [-17.288, -0.959, 17.625], [-15.208, -2.719, 17.65], [-17.004, 2.118, 17.64], [-19.63, -2.3, 17.79], [-17.572, -3.925, 17.693], [-19.402, 0.732, 17.657], [-21.789, -3.71, 17.725], [-19.81, -5.443, 17.646], [-21.71, -0.466, 17.631], [-24.141, -5.178, 17.387], [-22.061, -6.949, 17.847], [-23.907, -1.974, 17.668], [-14.947, 0.298, 17.626], [-24.44, -8.17, 17.599], [-26.295, -3.337, 17.767], [-17.144, 0.579, 19.888], [-15.067, -1.217, 19.83], [-13.021, -3.035, 19.907], [-19.48, -0.776, 19.858], [-17.386, -2.519, 19.918], [-15.342, -4.342, 19.865], [-21.791, -2.154, 19.917], [-19.696, -3.934, 19.9], [-17.666, -5.708, 19.88], [-24.064, -3.527, 19.871], [-22.039, -5.317, 19.888], [-19.931, -7.083, 19.908], [-26.393, -4.86, 19.82], [-24.36, -6.649, 19.836], [-22.282, -8.469, 19.904], [-17.26, -1.029, 22.136], [-15.196, -2.817, 22.136], [-17.002, 2.1, 22.136], [-19.583, -2.37, 22.136], [-17.518, -4.158, 22.136], [-19.325, 0.759, 22.136], [-21.906, -3.711, 22.136], [-19.841, -5.499, 22.136], [-21.648, -0.582, 22.136], [-24.228, -5.052, 22.136], [-22.164, -6.84, 22.136], [-23.97, -1.923, 22.136], [-14.938, 0.312, 22.136], [-24.486, -8.181, 22.136], [-26.293, -3.264, 22.136], [-17.131, 0.536, 24.359], [-15.067, -1.252, 24.359], [-13.002, -3.04, 24.359], [-19.454, -0.805, 24.359], [-17.389, -2.593, 24.359], [-15.325, -4.381, 24.359], [-21.777, -2.146, 24.359], [-19.712, -3.934, 24.359], [-17.648, -5.722, 24.359], [-24.099, -3.487, 24.359], [-22.035, -5.275, 24.359], [-19.97, -7.063, 24.359], [-26.422, -4.828, 24.359], [-24.357, -6.616, 24.359], [-22.293, -8.404, 24.359]]}, "structure_relaxed_by_DFT": {"cell_angstrom": [[-3.871, 6.705, 0.0], [-11.613, -6.705, 0.0], [0.0, 0.0, 29.859]], "elements": ["N", "N", "N", "N", "N", "N", "Si", "Si", "Si", "Si", "Si", "Si", "N", "N", "N", "N", "Si", "Si", "Si", "Si", "Si", "Si", "N", "N", "N", "N", "N", "N", "N", "N", "N", "N", "N", "N", "Si", "Si", "Si", "Si", "Si", "Si", "N", "N", "N", "N", "Si", "Si", "Si", "Si", "Si", "Si", "N", "N", "N", "N", "N", "N", "N", "N", "N", "N", "N", "N", "Si", "Si", "Si", "Si", "Si", "Si", "N", "N", "N", "N", "Si", "Si", "Si", "Si", "Si", "Si", "N", "N", "N", "N", "N", "N", "N", "N", "N", "N", "N", "N", "Si", "Si", "Si", "Si", "Si", "Si", "N", "N", "N", "N", "Si", "Si", "Si", "Si", "Si", "Si", "N", "N", "N", "N", "N", "N", "Mo", "Mo", "Mo", "Mo", "Mo", "Mo", "Mo", "Mo", "Mo", "Mo", "Mo", "Mo", "Mo", "Mo", "Mo", "Mo", "Mo", "Mo", "Mo", "Mo", "Mo", "Mo", "Mo", "Mo", "Mo", "Mo", "Mo", "Mo", "Mo", "Mo", "Mo", "Mo", "Mo", "Mo", "Mo", "Mo", "Mo", "Mo", "Mo", "Mo", "Mo", "Mo", "Mo", "Mo", "Mo", "Mo", "Mo", "Mo", "Mo", "Mo", "Mo", "Mo", "Mo", "Mo", "Mo", "Mo", "Mo", "Mo", "Mo", "Mo"], "positions_angstrom": [[-5.569, 2.568, 6.002], [-9.44, -4.137, 6.002], [-2.764, 0.285, 5.84], [-10.506, 0.285, 5.84], [-2.72, 3.748, 5.825], [-6.591, -2.956, 5.825], [-1.308, 0.948, 6.092], [-9.05, 0.948, 6.092], [-4.232, 3.606, 6.315], [-8.103, -3.099, 6.315], [-6.131, 0.968, 6.135], [-10.002, -5.737, 6.135], [-11.434, -6.125, 5.5], [-7.563, 0.58, 5.5], [-3.931, -2.194, 6.773], [-11.673, -2.194, 6.773], [-5.474, -2.934, 7.065], [-13.216, -2.934, 7.065], [-3.62, -0.48, 7.026], [-11.362, -0.48, 7.026], [-6.5, 3.534, 7.199], [-10.371, -3.171, 7.199], [-5.12, 4.563, 7.389], [-8.992, -2.142, 7.389], [-8.894, 2.123, 7.353], [-12.765, -4.582, 7.353], [-5.298, 0.027, 7.271], [-13.04, 0.027, 7.271], [-6.613, 2.628, 8.675], [-10.484, -4.077, 8.675], [-6.037, -2.318, 8.635], [-13.779, -2.318, 8.635], [-2.866, -0.332, 8.647], [-10.608, -0.332, 8.647], [-8.056, 1.694, 8.775], [-11.927, -5.011, 8.775], [-6.098, -0.595, 8.722], [-13.84, -0.595, 8.722], [-5.188, 5.599, 8.76], [-9.059, -1.106, 8.76], [-15.472, -0.001, 8.706], [-7.729, -0.001, 8.706], [-3.873, 2.236, 9.574], [-7.744, -4.469, 9.574], [-3.649, 0.549, 9.915], [-11.391, 0.549, 9.915], [-2.522, 3.27, 9.915], [-6.393, -3.435, 9.915], [-5.442, 2.886, 9.915], [-9.313, -3.819, 9.915], [-1.242, 2.114, 10.137], [-8.985, 2.114, 10.137], [-5.29, 0.019, 10.137], [-13.032, 0.019, 10.137], [-5.081, 4.572, 10.137], [-8.952, -2.133, 10.137], [-6.032, 2.317, 11.472], [-9.943, -4.401, 11.432], [-2.841, 0.282, 11.44], [-10.593, 0.33, 11.449], [-2.718, 4.103, 11.424], [-6.558, -2.603, 11.44], [-1.32, 1.105, 11.533], [-9.063, 1.133, 11.564], [-4.198, 4.984, 11.586], [-8.031, -1.691, 11.523], [-6.094, 0.585, 11.566], [-13.852, 0.571, 11.583], [-0.002, -0.017, 11.552], [-7.734, 0.014, 11.55], [-7.715, 4.442, 12.502], [-11.619, -2.178, 12.366], [-5.443, -2.88, 12.75], [-13.176, -2.854, 12.672], [-3.607, -0.568, 12.751], [-11.388, -0.503, 12.749], [-6.361, 3.391, 12.817], [-10.294, -3.24, 12.664], [-5.046, 4.518, 13.034], [-8.975, -2.142, 12.862], [-9.021, 2.132, 12.961], [-12.835, -4.539, 12.856], [-5.248, -0.014, 12.945], [-13.005, 0.063, 13.024], [-6.66, 2.514, 14.306], [-10.566, -4.038, 14.202], [-6.112, -2.257, 14.251], [-13.775, -2.255, 14.193], [-2.709, -0.352, 14.23], [-10.496, -0.316, 14.233], [-8.169, 1.669, 14.398], [-11.986, -5.011, 14.268], [-6.086, -0.516, 14.375], [-13.844, -0.544, 14.452], [-5.055, 5.554, 14.452], [-8.994, -1.155, 14.26], [-3.831, 6.759, 14.282], [-7.74, -0.007, 14.335], [-3.919, 2.231, 14.833], [-11.751, 2.105, 15.254], [-3.008, 0.84, 15.428], [-10.676, 0.759, 15.601], [-2.653, 3.33, 15.405], [-7.044, -3.007, 15.496], [-5.496, 2.025, 15.536], [-9.503, -3.878, 15.532], [-1.52, 1.941, 15.518], [-9.215, 1.782, 15.785], [-5.462, 0.205, 15.803], [-13.539, -0.286, 16.156], [-4.72, 5.094, 16.126], [-8.71, -2.289, 15.503], [-17.661, -1.325, 17.656], [-15.528, -3.04, 17.551], [-17.234, 1.798, 17.688], [-19.842, -2.657, 17.738], [-17.832, -4.359, 17.888], [-19.597, 0.412, 17.637], [-22.107, -4.036, 17.702], [-20.077, -5.762, 17.606], [-21.937, -0.749, 17.63], [-24.477, -5.502, 17.503], [-22.359, -7.171, 17.807], [-24.231, -2.193, 17.666], [-15.239, -0.109, 17.466], [-24.659, -8.497, 17.57], [-26.523, -3.642, 17.736], [-17.41, 0.21, 19.844], [-15.341, -1.589, 19.779], [-13.302, -3.388, 19.859], [-19.778, -1.133, 19.861], [-17.675, -2.888, 19.921], [-15.593, -4.724, 19.893], [-22.088, -2.479, 19.869], [-20.022, -4.263, 19.891], [-17.947, -6.069, 19.89], [-24.356, -3.837, 19.876], [-22.311, -5.631, 19.891], [-20.239, -7.413, 19.904], [-26.679, -5.187, 19.827], [-24.657, -6.966, 19.802], [-22.58, -8.794, 19.898], [-17.55, -1.366, 22.101], [-15.486, -3.154, 22.101], [-17.292, 1.762, 22.101], [-19.873, -2.707, 22.101], [-17.808, -4.495, 22.101], [-19.615, 0.422, 22.101], [-22.196, -4.048, 22.101], [-20.131, -5.836, 22.101], [-21.938, -0.919, 22.101], [-24.518, -5.389, 22.101], [-22.454, -7.177, 22.101], [-24.26, -2.26, 22.101], [-15.228, -0.025, 22.101], [-24.776, -8.518, 22.101], [-26.583, -3.601, 22.101], [-17.421, 0.198, 24.324], [-15.357, -1.59, 24.324], [-13.292, -3.378, 24.324], [-19.744, -1.143, 24.324], [-17.679, -2.931, 24.324], [-15.615, -4.719, 24.324], [-22.066, -2.484, 24.324], [-20.002, -4.272, 24.324], [-17.937, -6.06, 24.324], [-24.389, -3.825, 24.324], [-22.325, -5.613, 24.324], [-20.26, -7.401, 24.324], [-26.712, -5.166, 24.324], [-24.647, -6.954, 24.324], [-22.583, -8.742, 24.324]]}, "notes_on_the_results": {"warnings": ["The ceramic's top, from which the height is taken, is at its highest N, and 0.58 Å above the bare face's. Of the atoms in its outer 1 Å, 6 of 10 N have risen by 0.21 to 1.24 Å, 6 of 6 Si have risen by 0.41 to 0.60 Å and 2 of 10 N have sunk by 0.27 to 0.32 Å. The rest have kept their heights within 0.1 Å."]}, "run_times": ["search of a film's placings with PET-MAD (172 atoms): 197 s on 16 vCPUs (AMD EPYC).", "r²SCAN+rVV10 relaxation of a slab, 6 runs (60 to 172 atoms): 26 to 1,127 s each on 16 vCPUs (AMD EPYC, Intel Xeon).", "r²SCAN+rVV10 levels of a slab (172 atoms): 127 s on 16 vCPUs (Intel Xeon)."]}